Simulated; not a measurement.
{"formula": "C16H15N3O4", "space_group": "P-1", "property": "refractive index and optical absorption", "method": {"name": "r²SCAN+rVV10 by independent particles, moved to HSE06's gap, without excitons, local fields, phonons or spin–orbit coupling", "program": "dft", "known_error": "In our tests on three crystals of molecules or rare-gas atoms the refractive index was 6 to 9% too high, partly because their relaxed cells are denser than the measured ones."}, "notes": ["Local fields, which are strong in a molecule or a molecular ion, would lower the index most along its bonds, and can halve the birefringence, though they hardly changed a carbonate's.", "The onsets rest on HSE06's gap, which is too narrow in such crystals, and leave out excitons, which lower a real edge and so take back much of that error, or reverse it. In our two tests, that gap lay 0.3 and 0.4 eV above the measured edge of absorption.", "Coordinates of k are in the reciprocal axes of the conventional cell.", "The remaining notes are on the crystal's structure and ground state.", "In a crystal of molecules, the gap in r²SCAN+rVV10 was typically 35 to 45% narrower than by G₀W₀ in our tests."], "values": {"refractive_index_at_long_wavelengths": 1.83, "electronic_permittivity": 3.34, "refractive_index_at_589_nm": 1.9, "refractive_index_at_589_nm_by_polarisation": {"at 35° from c": 1.54, "at 29° from b": 1.95, "at 39° from a": 2.16}, "birefringence_at_long_wavelengths": 0.503, "birefringence_at_589_nm": 0.619, "abbe_number": 13, "onset_of_direct_absorption_at_1_per_μm_eV": 3.28, "onset_above_band_gap_eV": 0.02, "onset_of_direct_absorption_at_10_per_μm_eV": 3.39, "direct_absorption_at_589_nm_per_μm": 0, "efficiency_of_an_ideal_solar_cell_0.5_μm_thick_by_direct_absorption_percent": 2.2}, "structure": {"cell": {"a": 5.629, "b": 9.854, "c": 12.57, "alpha": 79.07, "beta": 81.37, "gamma": 84.55}, "sites": [["C", "2i", 0.0379, 0.1188, 0.2143], ["C", "2i", 0.0551, 0.7869, 0.1084], ["C", "2i", 0.0752, 0.245, 0.1451], ["C", "2i", 0.0747, 0.6682, 0.1874], ["C", "2i", 0.0886, 0.2121, 0.489], ["C", "2i", 0.0987, 0.6449, 0.8567], ["C", "2i", 0.1151, 0.3651, 0.7302], ["C", "2i", 0.1403, 0.6949, 0.496], ["C", "2i", 0.1578, 0.1289, 0.8881], ["C", "2i", 0.1757, 0.8962, 0.7167], ["C", "2i", 0.2799, 0.2794, 0.4032], ["C", "2i", 0.3132, 0.66, 0.7868], ["C", "2i", 0.3279, 0.28, 0.7273], ["C", "2i", 0.3311, 0.7669, 0.412], ["C", "2i", 0.3525, 0.7863, 0.716], ["C", "2i", 0.3501, 0.1622, 0.8071], ["H", "2i", 0.0506, 0.1132, 0.4706], ["H", "2i", 0.0686, 0.5484, 0.9124], ["H", "2i", 0.0982, 0.457, 0.6683], ["H", "2i", 0.1041, 0.5981, 0.4735], ["H", "2i", 0.1678, 0.189, 0.5656], ["H", "2i", 0.1749, 0.0344, 0.2141], ["H", "2i", 0.2051, 0.8115, 0.0447], ["H", "2i", 0.1787, 0.0368, 0.9495], ["H", "2i", 0.2164, 0.6675, 0.5732], ["H", "2i", 0.2104, 0.9937, 0.6628], ["H", "2i", 0.239, 0.6012, 0.1843], ["H", "2i", 0.4089, 0.0848, 0.3828], ["H", "2i", 0.4499, 0.5754, 0.7888], ["H", "2i", 0.4438, 0.5792, 0.3723], ["H", "2i", 0.4842, 0.9027, 0.1935], ["O", "2i", 0.297, 0.4055, 0.3817], ["O", "2i", 0.336, 0.3709, 0.0114], ["O", "2i", 0.3524, 0.8927, 0.3998], ["O", "2i", 0.4486, 0.1587, 0.0767], ["N", "2i", 0.3014, 0.2597, 0.0727], ["N", "2i", 0.4368, 0.1871, 0.3563], ["N", "2i", 0.4793, 0.6809, 0.356]], "relaxed_in": "r²SCAN+rVV10", "starting_structure": "a measured one from the Crystallography Open Database"}, "ground_state": {"method": "r²SCAN+rVV10", "program": "dft", "energy_above_hull_meV_per_atom": 259, "magnetic_order": "none"}, "notes_on_the_results": {"notes": ["Every transition is moved up by 0.81 eV, which makes the least direct gap 3.28 eV, as in HSE06. The band gap in HSE06 is 3.26 eV, and without phonons nothing is absorbed between the two.", "The transition across r²SCAN+rVV10's least direct gap, at a point near k = (0.38, −0.04, 0.29), is weak: its Kane energy 2|p|²/m is 0.06 eV, as a mean over polarisations. The first transition at that point whose mean Kane energy is 1 eV or more lies 1.90 eV higher.", "Some polarisation reaches 1 per μm at 3.28 eV, and at 3.40 eV all of them do, a spread of 0.12 eV. The first polarisation lies at 47° from a and the last at 37° from c, 88° apart.", "Up to 10 eV, the mean ε₂, smoothed by 0.1 eV, has 5 peaks, of which the lowest in energy and the most prominent are 4.1 at 3.8 eV, 4.6 at 5.4 eV, 3.4 at 6.3 eV and 1.3 at 7.5 eV."]}, "run_times": {"this_property": ["HSE06 single point with band energies (76 atoms, 16 k-points, bands at 6 k-points): 70 s on 32 vCPUs (Intel Xeon).", "r²SCAN+rVV10 single point with independent-particle optics (76 atoms, 30 k-points, 290 bands, k·p interpolation between the k-points): 2.0 min on 16 vCPUs (Intel Xeon).", "r²SCAN+rVV10 single point with independent-particle optics (76 atoms, 30 k-points, 1 k-point for the optics, 96 empty bands): 29 s on 16 vCPUs (AMD EPYC).", "Together these used 78 vCPU-minutes."]}}